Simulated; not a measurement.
{"formula": "RbCo2RhCl8", "space_group": "R-3", "property": "band gap", "method": {"name": "HSE06, without phonons or spin–orbit coupling", "program": "dft", "known_error": "In our tests on 44 magnetic insulators of 3d metals, HSE06 missed the measured gap, mostly an edge of absorption, by 0.7 eV on average, and was usually too wide."}, "notes": ["The least direct gap is taken within one spin.", "HSE06's band edges were sought on its k-mesh, at points where the ground state's bands lie at or near their edges, and where its own levels pointed to a narrower gap. So a place that symmetry doesn't fix is usually taken from those bands, and is only rough.", "Excitations within a partly filled d shell can absorb light far below this gap.", "Coordinates of k are in the reciprocal axes of the conventional cell.", "The remaining notes are on the crystal's structure and ground state.", "r²SCAN+U+rVV10 can choose the wrong magnetic order, or give one to a crystal that really has none."], "caution": "The crystal's structure or ground state is in some doubt; see the notes after the results.", "values": {"band_gap_eV": 3.0, "gap_type": "indirect, but nearly direct", "valence_top_at": "near k = (0.27, 0.35, 0.86)", "conduction_bottom_at": "zone-boundary point k = (0, 0.5, 1)", "least_direct_gap_eV": 3.01, "least_direct_gap_at": "zone-boundary point k = (0, 0.5, 1)", "sizes_of_the_largest_moments_within_atomic_spheres_μB": {"Co": 2.56}}, "structure": {"cell": {"a": 6.092, "c": 26.595}, "sites": [["Rb", "3a", 0, 0, 0], ["Co", "6c", 0, 0, 0.2403], ["Rh", "3b", 0, 0, 0.5], ["Cl", "6c", 0, 0, 0.3233], ["Cl", "18f", 0.0279, 0.3264, 0.5513]], "relaxed_in": "r²SCAN+U+rVV10 (U = 2.3 eV on Co)", "starting_structure": "a calculated one from the Alexandria database"}, "ground_state": {"method": "r²SCAN+U+rVV10", "program": "dft", "energy_above_hull_meV_per_atom": 71, "band_gap_eV": 1.89, "magnetic_order": "ferromagnetic", "kind_of_order_is_decided_in_this_method": false}, "notes_on_the_results": {"notes": ["At their nearest, the two edges' k-points lie 0.28 Å⁻¹ apart.", "Both edges belong to the minority spin.", "The remaining notes are on the crystal's structure and ground state.", "The magnetic order is undecided, since the lowest states are too close to rank with confidence."]}, "run_times": {"this_property": ["HSE06 single point with band energies (12 atoms, 32 k-points, bands at 2 k-points, spin-polarised): 52 s on 16 vCPUs (Intel Xeon)."]}}